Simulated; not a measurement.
{"formula": "Sr3Au2Zn2P4", "space_group": "P-3m1", "property": "electric field gradients and quadrupole couplings", "method": {"name": "r²SCAN", "program": "dft", "known_error": "These runs use's own PAW data, which differ from the ground state's."}, "notes": ["The gradients are for atoms at rest. Vzz is the tensor's principal value of largest size. A coupling is the size of eQVzz/h, for the isotope's tabulated quadrupole moment Q (Stone, IAEA, INDC(NDS)-0833, 2021). A site's number counts its element's sites in the structure's order.", "Spin–orbit coupling is left out, which can move the gradients at and beside Au. In our tests it moved some heavy elements' by next to nothing, and Bi's in Bi₂Se₃ by over half."], "caution": "The crystal's structure or ground state is in some doubt; see the notes after the results.", "structure": {"cell": {"a": 4.255, "c": 15.543}, "sites": [["Sr", "1a", 0, 0, 0], ["Sr", "2c", 0, 0, 0.2773], ["Au", "2d", "1/3", "2/3", 0.1388], ["Zn", "2d", "1/3", "2/3", 0.5582], ["P", "2d", "1/3", "2/3", 0.3996], ["P", "2d", "1/3", "2/3", 0.8613]], "relaxed_in": "r²SCAN", "starting_structure": "a calculated one, made by putting other elements into a structure from the Materials Project or the Crystallography Open Database and relaxing it with the learned potential PET-OMat"}, "values": {"sites": {"Sr1": {"Vzz_1e21_V_per_m2": -1.77, "asymmetry": 0.0, "isotope": "87Sr", "quadrupole_coupling_size_MHz": 13.0, "highest_NQR_line_MHz": 2.17}, "Sr2": {"Vzz_1e21_V_per_m2": -1.19, "asymmetry": 0.0, "isotope": "87Sr", "quadrupole_coupling_size_MHz": 8.79, "highest_NQR_line_MHz": 1.47}, "Au": {"Vzz_1e21_V_per_m2": 59.7, "asymmetry": 0.0, "Vzz_axis": "along c", "isotope": "197Au", "quadrupole_coupling_size_MHz": 790, "highest_NQR_line_MHz": 395}, "Zn": {"Vzz_1e21_V_per_m2": -1.52, "asymmetry": 0.0, "isotope": "67Zn", "quadrupole_coupling_size_MHz": 4.48, "highest_NQR_line_MHz": 1.34}, "P1": {"Vzz_1e21_V_per_m2": -2.61, "asymmetry": 0.0}, "P2": {"Vzz_1e21_V_per_m2": -5.39, "asymmetry": 0.0}}}, "ground_state": {"method": "r²SCAN", "program": "dft", "energy_above_hull_meV_per_atom": 21, "magnetic_order": "none"}, "notes_on_the_results": {"notes": ["By Löwdin's projections in the DFT code, Au's d orbitals hold 9.60 electrons, and dxy + dx²−y² − (dxz + dyz)/2 − dz² is −0.04, with z along the axis of Vzz. These counts move charge from anions to cations, so they compare only between sites with like neighbours, and to about 0.03 electron. A positive imbalance makes Vzz more positive, but uneven p orbitals, which aren't counted, often outweigh it.", "The gradient at Au is less sure than the known error says. Those of linear gold(I) were 11 to 38% too small, and those of square-planar gold(III) up to 1.9 mm/s off, most of all where the measured one is near zero.", "At Sr1, Sr2, Zn, P1 and P2, a coarser mesh of k-points may change the gradient by up to a quarter, or by 0.04 × 10²¹ V/m² where it is small.", "The remaining notes are on the crystal's structure and ground state.", "The ground state's bands, in r²SCAN, touch or overlap only slightly, and that functional can close a real gap."]}, "run_times": {"this_property": ["r²SCAN single point with electric field gradients (11 atoms, 900 k-points): 70 s on 4 vCPUs (Intel Xeon).", "r²SCAN single point with electric field gradients on a coarser k-mesh as a check (11 atoms, 450 k-points): 24 s on 4 vCPUs (Intel Xeon).", "r²SCAN single point (11 atoms, 450 k-points): 30 s on 4 vCPUs (AMD EPYC).", "Together these used 8.3 vCPU-minutes."]}}